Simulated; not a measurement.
{"material": "Pt(111) on Al₂SiO₅(101) (andalusite structure)", "family": "metal films on oxides and halides", "design": {"metal": "Pt(111)", "substrate": "Al2SiO5(101)"}, "interface": "Pt(111) on Al₂SiO₅(101) (andalusite structure)", "metal_structure": "fcc", "model": "A clean film on a clean face, at 0 K. It is strained to a common cell with at least six of its atoms to a layer, and never to a smaller one or a multiple of that, even where the two lattices match, so it usually meets the face at many different sites. The work of adhesion is the work to part them, or twice the metal's surface energy if that is less. The contact angle follows from it by the Young–Dupré equation.", "method": "r²SCAN+rVV10 with PAW at 450 eV, in the DFT code. The learned potential PET-MAD searched for the face's reconstruction and the film's placing, and DFT relaxed the lowest that it found, with the ceramic's lower half held and the film's outer layers rigid. There is no dipole correction. Each material's crystal and surface energy, and an insulator's band edges, were calculated once beforehand, and aren't among this design's timed runs.", "check_against_measurements": {"summary": "The work of adhesion was compared with published wetting, mostly read at second hand (Harding 1970, Ogino 1973, Li 1992, Gladkikh 2015, and others). Nearly all is of liquid drops, whose works were divided by 0.78, the median ratio of the liquids' measured tensions to the calculated surface energies. On 46 pairs, changes were 0.73 J/m² off, against 0.84 for predicting none, but changes of substrate alone were no better than predicting none, and Fe, Co and Ni on silica came out about 1 J/m² too low. So the least change is supported only for a change of metal. A single contact angle, fitted to all pairs, does better, at 0.60. Pairs that reacted in the laboratory were left out, though some are allowed here, such as Ti on MgO. The angle was not scored, and the height and the barrier are unchecked. Three pairs that were found later, on Y₂O₃ and BaTiO₃, were missed by 0.4 to 0.6 J/m², and leave those figures nearly as they are. Only 16 of the listed crystals were compared, so the rest are unchecked, as are films of Sb, Bi and compounds.", "properties": {"work of adhesion": {"bar": "missed, with an error in a change of 0.73 J/m² where at most 0.45 was allowed, and 73% of signs right where 80% were needed", "least_change_taken_as_resolved": "0.8 J/m²"}}, "failed": {"a work of adhesion's change between two substrates": "an error in a change of 0.68 J/m², against a bar of 0.45 and 0.60 for predicting no change"}}, "known_limit": "The work to part is the strained film's, while the metal's surface energy is the unstrained one. The contact angle, the cap on the work of adhesion and any interface energy therefore mix the two, and may be biased where the strain changes the film's area by over 5%, as it does in this cell. The size of that bias wasn't calculated.", "work_of_adhesion_J_per_m2": 0.83, "work_to_part_J_per_m2": 0.83, "work_to_part_before_sides_relax_J_per_m2": 1.93, "work_to_part_by_PET_MAD_J_per_m2": 0.43, "given_back_as_sides_relax_J_per_m2": {"film": 0.28, "ceramic": 0.83}, "contact_angle_degrees": 127, "metal_surface_energy_J_per_m2": 2.1, "ceramic_surface_energy_mean_of_both_faces_J_per_m2": 1.45, "first_layer_above_highest_ceramic_atom_angstrom": 1.79, "first_layer_to_nearest_ceramic_atom": {"Pt–O": {"least_angstrom": 2.18, "mean_angstrom": 2.81, "film_atoms": 12, "film_atoms_near_the_least": 4, "near_means_within_angstrom": 0.35}, "Pt–Si": {"least_angstrom": 3.1, "mean_angstrom": 3.72, "film_atoms": 12, "film_atoms_near_the_least": 4, "near_means_within_angstrom": 0.35}, "Pt–Al": {"least_angstrom": 2.64, "mean_angstrom": 3.45, "film_atoms": 12, "film_atoms_near_the_least": 2, "near_means_within_angstrom": 0.35}}, "in_the_top_angstrom_of_a_cell_of_the_bare_face": "4 O, 2 Si and 2 Al", "area_angstrom2": 75.2, "film_principal_strains": [-0.0071, -0.0539], "angle_as_laid_between_film_shortest_in_plane_bond_and_face_shortest_repeat_degrees": 0.0, "k_mesh": [3, 3, 1], "electron_barrier_with_HSE06_edges_eV": 3.53, "ceramic_HSE06_gap_on_its_mesh_eV": 6.85, "barrier_range_over_the_middle_atoms_eV": 0.59, "barrier_definition": "The bulk's HSE06 conduction edge, lined up on the electrostatic potential at the slab's middle atoms, less the slab's r²SCAN+rVV10 Fermi level. The range is the span of those atoms' line-ups. That span is between single sites of a thin, relaxed slab, and isn't the mean's error. In 173 test designs the innermost atoms alone moved the mean by at most about 0.25 eV.", "bulk_HSE06_and_r2SCAN_edges_seconds_on_16_CPUs": 148, "crystals": ["Al₂SiO₅ is indexed in Pnnm, with a = 7.768 Å, b = 7.879 Å, c = 5.551 Å, as DFT relaxed it. It started from the Crystallography Open Database's entry 2101671, which PET-MAD relaxed first."], "structure_relaxed_by_PET_MAD": {"cell_angstrom": [[0.0, 7.879, 0.0], [-9.548, 0.0, 0.0], [0.0, 0.0, 28.687]], "elements": ["O", "O", "O", "O", "Si", "Si", "Al", "Al", "Al", "Al", "O", "O", "O", "O", "O", "O", "O", "O", "O", "O", "O", "O", "Al", "Al", "Al", "Al", "Si", "Si", "O", "O", "O", "O", "O", "O", "O", "O", "Si", "Si", "Al", "Al", "Al", "Al", "O", "O", "O", "O", "O", "O", "O", "O", "O", "O", "O", "O", "Al", "Al", "Al", "Al", "Si", "Si", "O", "O", "O", "O", "Pt", "Pt", "Pt", "Pt", "Pt", "Pt", "Pt", "Pt", "Pt", "Pt", "Pt", "Pt", "Pt", "Pt", "Pt", "Pt", "Pt", "Pt", "Pt", "Pt", "Pt", "Pt", "Pt", "Pt", "Pt", "Pt", "Pt", "Pt", "Pt", "Pt", "Pt", "Pt", "Pt", "Pt", "Pt", "Pt", "Pt", "Pt", "Pt", "Pt", "Pt", "Pt", "Pt", "Pt", "Pt", "Pt", "Pt", "Pt"], "positions_angstrom": [[-2.531, 2.836, 5.5], [-7.305, 1.103, 5.501], [-9.317, 2.972, 5.743], [-4.543, 0.967, 5.743], [-8.151, 2.102, 6.405], [-3.377, 1.837, 6.405], [-6.015, 0.348, 6.413], [-1.241, 3.59, 6.412], [-2.513, 6.768, 7.293], [-7.286, 5.05, 7.292], [-7.08, 3.266, 6.986], [-2.306, 0.673, 6.986], [-6.903, 6.795, 7.153], [-2.129, 5.022, 7.153], [-4.192, 6.745, 7.666], [-8.966, 5.073, 7.666], [-8.707, 1.139, 7.701], [-3.933, 2.8, 7.701], [-6.07, 1.129, 8.038], [-1.296, 2.809, 8.038], [-5.854, 4.717, 8.269], [-1.08, 7.101, 8.269], [-5.653, 2.854, 8.237], [-0.879, 1.085, 8.238], [-7.319, 0.048, 8.715], [-2.545, 3.891, 8.714], [-4.902, 5.906, 8.825], [-0.128, 5.912, 8.825], [-3.765, 5.032, 9.601], [-8.539, 6.787, 9.601], [-5.779, 6.835, 9.797], [-1.005, 4.984, 9.798], [-0.842, 1.065, 10.102], [-5.616, 2.876, 10.102], [-2.854, 2.826, 10.304], [-7.628, 1.115, 10.304], [-1.722, 1.971, 11.137], [-6.498, 1.972, 11.137], [-8.91, 7.901, 11.101], [-4.138, 3.921, 11.1], [-0.974, 5.0, 11.6], [-5.747, 6.823, 11.601], [-0.812, 3.141, 11.784], [-5.588, 0.803, 11.785], [-5.428, 5.035, 11.749], [-0.654, 6.788, 11.749], [-7.502, 6.854, 12.085], [-2.727, 4.97, 12.088], [-2.377, 1.066, 12.357], [-7.15, 2.879, 12.357], [-9.242, 1.076, 12.628], [-4.467, 2.869, 12.628], [-9.032, 4.713, 12.67], [-4.257, 7.111, 12.672], [-8.927, 2.848, 12.936], [-4.155, 1.099, 12.937], [-0.93, 7.776, 13.23], [-5.702, 4.05, 13.232], [-3.354, 5.905, 13.269], [-8.129, 5.919, 13.268], [-6.902, 5.151, 14.01], [-2.127, 6.674, 14.011], [-9.098, 6.837, 14.188], [-4.325, 4.99, 14.19], [-6.79, 2.006, 15.825], [-9.201, 3.267, 15.582], [-2.017, 1.971, 15.826], [-4.387, 3.231, 16.142], [-6.866, 4.605, 16.123], [-9.224, 5.915, 16.164], [-1.985, 4.536, 16.179], [-4.452, 5.942, 16.161], [-6.762, -0.562, 16.17], [-9.163, 0.743, 16.137], [-2.092, -0.63, 16.119], [-4.428, 0.709, 15.579], [-6.815, 0.716, 18.531], [-9.204, 2.023, 18.481], [-2.054, 0.659, 18.415], [-4.43, 1.96, 18.482], [-6.826, 3.324, 18.424], [-9.221, 4.634, 18.445], [-2.041, 3.268, 18.535], [-4.43, 4.595, 18.56], [-6.822, 5.94, 18.549], [-9.203, -0.611, 18.558], [-2.049, 5.923, 18.551], [-4.449, -0.651, 18.44], [-6.684, -0.627, 20.921], [-9.07, 0.686, 20.921], [-1.91, -0.627, 20.921], [-4.297, 0.686, 20.921], [-6.684, 1.999, 20.921], [-9.07, 3.312, 20.921], [-1.91, 1.999, 20.921], [-4.297, 3.312, 20.921], [-6.684, 4.625, 20.921], [-9.07, 5.939, 20.921], [-1.91, 4.625, 20.921], [-4.297, 5.939, 20.921], [-8.275, 1.999, 23.188], [-10.662, 3.312, 23.188], [-3.501, 1.999, 23.188], [-5.888, 3.312, 23.188], [-8.275, 4.625, 23.188], [-10.662, 5.939, 23.188], [-3.501, 4.625, 23.188], [-5.888, 5.939, 23.188], [-8.275, -0.627, 23.188], [-10.662, 0.686, 23.188], [-3.501, -0.627, 23.188], [-5.888, 0.686, 23.188]]}, "structure_relaxed_by_DFT": {"cell_angstrom": [[0.0, 7.879, 0.0], [-9.548, 0.0, 0.0], [0.0, 0.0, 28.687]], "elements": ["O", "O", "O", "O", "Si", "Si", "Al", "Al", "Al", "Al", "O", "O", "O", "O", "O", "O", "O", "O", "O", "O", "O", "O", "Al", "Al", "Al", "Al", "Si", "Si", "O", "O", "O", "O", "O", "O", "O", "O", "Si", "Si", "Al", "Al", "Al", "Al", "O", "O", "O", "O", "O", "O", "O", "O", "O", "O", "O", "O", "Al", "Al", "Al", "Al", "Si", "Si", "O", "O", "O", "O", "Pt", "Pt", "Pt", "Pt", "Pt", "Pt", "Pt", "Pt", "Pt", "Pt", "Pt", "Pt", "Pt", "Pt", "Pt", "Pt", "Pt", "Pt", "Pt", "Pt", "Pt", "Pt", "Pt", "Pt", "Pt", "Pt", "Pt", "Pt", "Pt", "Pt", "Pt", "Pt", "Pt", "Pt", "Pt", "Pt", "Pt", "Pt", "Pt", "Pt", "Pt", "Pt", "Pt", "Pt", "Pt", "Pt", "Pt", "Pt"], "positions_angstrom": [[-2.531, 2.836, 5.5], [-7.305, 1.103, 5.501], [-9.317, 2.972, 5.743], [-4.543, 0.967, 5.743], [-8.151, 2.102, 6.405], [-3.377, 1.837, 6.405], [-6.015, 0.348, 6.413], [-1.241, 3.59, 6.412], [-2.513, 6.768, 7.293], [-7.286, 5.05, 7.292], [-7.08, 3.266, 6.986], [-2.306, 0.673, 6.986], [-6.903, 6.795, 7.153], [-2.129, 5.022, 7.153], [-4.192, 6.745, 7.666], [-8.966, 5.073, 7.666], [-8.707, 1.139, 7.701], [-3.933, 2.8, 7.701], [-6.07, 1.129, 8.038], [-1.296, 2.809, 8.038], [-5.854, 4.717, 8.269], [-1.08, 7.101, 8.269], [-5.653, 2.854, 8.237], [-0.879, 1.085, 8.238], [-7.319, 0.048, 8.715], [-2.545, 3.891, 8.714], [-4.902, 5.906, 8.825], [-0.128, 5.912, 8.825], [-3.765, 5.032, 9.601], [-8.539, 6.787, 9.601], [-5.779, 6.835, 9.797], [-1.005, 4.984, 9.798], [-0.849, 1.066, 10.097], [-5.623, 2.876, 10.097], [-2.866, 2.821, 10.296], [-7.64, 1.121, 10.296], [-1.734, 1.97, 11.135], [-6.508, 1.973, 11.134], [-8.919, 7.906, 11.095], [-4.145, 3.915, 11.096], [-0.978, 4.999, 11.594], [-5.751, 6.822, 11.594], [-0.829, 3.14, 11.787], [-5.601, 0.802, 11.785], [-5.432, 5.036, 11.736], [-0.658, 6.786, 11.735], [-7.506, 6.866, 12.067], [-2.733, 4.958, 12.07], [-2.392, 1.063, 12.353], [-7.166, 2.879, 12.353], [-9.259, 1.078, 12.618], [-4.485, 2.866, 12.618], [-9.032, 4.715, 12.638], [-4.26, 7.107, 12.642], [-8.947, 2.848, 12.946], [-4.173, 1.096, 12.946], [-0.952, 7.772, 13.207], [-5.726, 4.05, 13.209], [-3.368, 5.896, 13.24], [-8.141, 5.927, 13.237], [-6.914, 5.16, 13.978], [-2.141, 6.667, 13.98], [-9.115, 6.834, 14.16], [-4.341, 4.99, 14.165], [-6.813, 2.005, 15.785], [-9.22, 3.268, 15.547], [-2.039, 1.971, 15.787], [-4.407, 3.244, 16.083], [-6.873, 4.604, 16.082], [-9.242, 5.891, 16.133], [-2.02, 4.539, 16.12], [-4.47, 5.965, 16.134], [-6.795, -0.563, 16.118], [-9.182, 0.732, 16.084], [-2.1, -0.628, 16.08], [-4.446, 0.706, 15.544], [-6.844, 0.73, 18.444], [-9.228, 2.031, 18.408], [-2.069, 0.649, 18.372], [-4.454, 1.949, 18.404], [-6.844, 3.33, 18.373], [-9.24, 4.626, 18.396], [-2.07, 3.249, 18.445], [-4.452, 4.588, 18.483], [-6.847, 5.953, 18.475], [-9.226, -0.61, 18.483], [-2.073, 5.904, 18.476], [-4.466, -0.647, 18.397], [-6.661, -0.636, 20.822], [-9.048, 0.677, 20.822], [-1.887, -0.636, 20.822], [-4.274, 0.677, 20.822], [-6.661, 1.991, 20.822], [-9.048, 3.304, 20.822], [-1.887, 1.991, 20.822], [-4.274, 3.304, 20.822], [-6.661, 4.617, 20.822], [-9.048, 5.93, 20.822], [-1.887, 4.617, 20.822], [-4.274, 5.93, 20.822], [-8.252, 1.991, 23.089], [-10.639, 3.304, 23.089], [-3.478, 1.991, 23.089], [-5.865, 3.304, 23.089], [-8.252, 4.617, 23.089], [-10.639, 5.93, 23.089], [-3.478, 4.617, 23.089], [-5.865, 5.93, 23.089], [-8.252, -0.636, 23.089], [-10.639, 0.677, 23.089], [-3.478, -0.636, 23.089], [-5.865, 0.677, 23.089]]}, "run_times": ["search of a film's placings with PET-MAD (112 atoms): 108 s on 16 vCPUs (AMD EPYC).", "r²SCAN+rVV10 relaxation of a slab, 5 runs (48 to 112 atoms): 69 to 348 s each on 16 vCPUs (AMD EPYC).", "r²SCAN+rVV10 levels of a slab (112 atoms): 81 s on 16 vCPUs (AMD EPYC)."]}